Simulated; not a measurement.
{"formula": "BiSb3Se6", "space_group": "P2_1/m", "property": "refractive index and optical absorption", "method": {"name": "r²SCAN+rVV10 by independent particles, moved to HSE06's gap, without excitons, local fields, phonons or spin–orbit coupling", "program": "dft", "known_error": "In our tests on 54 crystals with direct gaps over 1.2 eV, it missed the refractive index measured below the gap by 3% on average, while Abbe numbers were about a quarter too high, and absorption near the edge was often only half the measured."}, "notes": ["If p, d or f levels of Bi and Sb form a band edge, spin–orbit coupling mixes them, which can brighten a weak or forbidden transition, though not one that parity forbids, and can shrink the spread between polarisations.", "The onsets share the error of HSE06's gap. In our tests on 56 compounds of Tl, Pb or Bi, HSE06 without spin–orbit coupling missed the measured gap by 0.5 eV on average, and was usually too wide.", "Coordinates of k are in the reciprocal axes of the conventional cell.", "The remaining notes are on the crystal's structure and ground state.", "The ground state's band edges weren't searched for again with spin–orbit coupling, so its gap with that may be too wide. The ground state's two gaps alone don't show whether spin–orbit coupling has inverted the bands.", "Without spin–orbit coupling, the gap in r²SCAN+rVV10 of a compound of Pb, Bi or Po can be far wider than the real one, as it is in PbTe and Bi₂Te₃.", "With spin–orbit coupling a gap in r²SCAN+rVV10 is usually too narrow, unless the bands are inverted, so it needn't be nearer the real one than the gap without."], "caution": "Some of these results are doubtful; see the notes after them.", "values": {"refractive_index_at_long_wavelengths": 3.98, "electronic_permittivity": 15.8, "refractive_index_at_589_nm": 5.06, "refractive_index_at_589_nm_by_polarisation": {"at 10° from c": 4.48, "nearly perpendicular to the bc plane": 5.2, "along b": 5.47}, "birefringence_at_long_wavelengths": 0.427, "birefringence_at_589_nm": 0.987, "abbe_number": null, "onset_of_direct_absorption_at_1_per_μm_eV": 1.14, "onset_above_band_gap_eV": 0.32, "onset_of_direct_absorption_at_10_per_μm_eV": 1.65, "direct_absorption_at_589_nm_per_μm": 24, "efficiency_of_an_ideal_solar_cell_0.5_μm_thick_by_direct_absorption_percent": 21.1}, "structure": {"cell": {"a": 11.912, "b": 4.034, "c": 12.282, "beta": 105.68}, "sites": [["Bi", "2e", 0.1757, 0.25, 0.4963], ["Sb", "2e", 0.3521, 0.25, 0.9323], ["Sb", "2e", 0.5865, 0.25, 0.6448], ["Sb", "2e", 0.9426, 0.25, 0.1678], ["Se", "2e", 0.1313, 0.25, 0.9836], ["Se", "2e", 0.2521, 0.25, 0.2946], ["Se", "2e", 0.5859, 0.25, 0.9066], ["Se", "2e", 0.6128, 0.25, 0.4397], ["Se", "2e", 0.7589, 0.25, 0.2428], ["Se", "2e", 0.975, 0.25, 0.6204]], "relaxed_in": "r²SCAN+rVV10", "starting_structure": "a calculated one from the Alexandria database"}, "ground_state": {"method": "r²SCAN+rVV10", "program": "dft", "energy_above_hull_meV_per_atom": 23, "magnetic_order": "none"}, "notes_on_the_results": {"notes": ["Every transition is moved up by 0.26 eV, which makes the least direct gap 1.08 eV, as in HSE06. The band gap in HSE06 is 0.83 eV, and without phonons nothing is absorbed between the two.", "The transition across r²SCAN+rVV10's least direct gap, at a point near k = (0.3, 0, −0.13), is weak: its Kane energy 2|p|²/m is 0.51 eV, as a mean over polarisations. The first transition at that point whose mean Kane energy is 1 eV or more lies 0.87 eV higher.", "Some polarisation reaches 1 per μm at 1.09 eV, and at 1.28 eV all of them do, a spread of 0.19 eV. The first polarisation lies at 34° from c and the last along b, 90° apart.", "Up to 8 eV, the mean ε₂, smoothed, has a peak of 27 at 3.1 eV.", "Light of 589 nm lies above the direct gap, so the index there is the real part of a complex one, which we haven't tested and which can change fast with the wavelength. The mean index doesn't rise from 656 nm to 486, where it is 4.91 and 4.90, so it has no Abbe number.", "Sunlight (AM1.5G) offers 52.9 mA/cm² above the band gap of 0.83 eV, of which a film 500 nm thick on a mirror, with no reflection at its front, absorbs 42.6 by direct transitions. With only the radiative loss of a perfect absorber with that gap, a film's efficiency would be 21.1%.", "Spin–orbit coupling, which is left out, narrows the least direct gap by 0.29 eV, and may move the onsets by as much. A solar cell's efficiency could be far from this one.", "Spin–orbit coupling may invert these bands, which would make this spectrum's edge false."]}, "run_times": {"this_property": ["HSE06 single point with band energies (20 atoms, 36 k-points, bands at 8 k-points): 1.9 min on 32 vCPUs (AMD EPYC).", "r²SCAN+rVV10 single point with independent-particle optics, 2 runs (20 atoms, 56 k-points): 42 s (1 k-point for the optics, 32 empty bands) and 11 min (101 empty bands) on 16 vCPUs (AMD EPYC).", "Together these used 4.1 vCPU-hours."]}}